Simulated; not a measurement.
{"formula": "Rb3U3Ge2O13", "space_group": "P-62c", "property": "magnetic ground state among collinear orders", "method": {"name": "r²SCAN+U (U = 1 eV on uranium)", "program": "dft", "known_error": "On oxides and halides of Ce and uranium we have tested it on only two measured magnets, which are too few to give its error."}, "notes": ["The moments are spins alone, and a site's is that within a sphere whose radius is about 0.4 of its atom's shortest bond.", "A label such as O2 counts that element's sites, in the structure's order.", "The values with spin–orbit coupling rest on a further run, with no atom moved and the spins started along c. All the others leave it out. A small change in an actinide's spin doesn't show that the coupling matters little.", "The moments on uranium are the spins alone, without the orbital moment, which opposes the spin and is usually as large or larger. The real moments on uranium, and their order, may be quite different, or they may vanish.", "In our tests on UO₂, CeO₂ and CeF₃, the gap in r²SCAN+U was about 1 to 3 eV too narrow (against the measured gaps in Chen and Kaltsoyannis, J. Phys. Chem. C 126, 11426, 2022; Lukens et al., Chemical Science, 2023; and Itoh et al., Journal of Luminescence, 2009).", "With spin–orbit coupling a gap in r²SCAN+U is usually too narrow, so it needn't be nearer the real one than the gap without."], "caution": "Some of these results are doubtful; see the notes after them.", "structure": {"cell": {"a": 9.844, "c": 8.46}, "sites": [["Rb", "6h", 0.4159, 0.028, 0.25], ["U", "6g", 0.7615, 0, 0], ["Ge", "4f", "1/3", "2/3", 0.043], ["O", "2c", "1/3", "2/3", 0.25], ["O", "6g", 0.1852, 0, 0], ["O", "6h", 0.0127, 0.7596, 0.25], ["O", "12i", 0.1776, 0.6875, 0.5222]], "relaxed_in": "r²SCAN+U (U = 1 eV on uranium)", "starting_structure": "a measured one from the Crystallography Open Database"}, "values": {"magnetic_order": "antiferromagnetic", "kind_of_order_is_decided_in_this_method": true, "net_moment_μB_per_formula_unit": 0.0, "site_moments_μB": {"U": [0.91, -0.91], "O2": [0.04, -0.04, 0.0]}, "with_spin_orbit": {"sizes_of_spin_moments_μB": {"U": 0.84}}, "without_it_on_the_same_k_points": {"sizes_of_spin_moments_μB": {"U": 0.91}}, "list_of_orders": [{"order": "the ground state's order (spins opposed in 2/3 of the U–U pairs at 4.07 Å, all at 4.23 Å and 2/3 at 6.64 Å)", "energy_meV_per_magnetic_atom": -8.5}, {"order": "spins opposed in 2/3 of the U–U pairs at 4.07 Å, all at 4.23 Å and 1/3 at 6.64 Å", "energy_meV_per_magnetic_atom": -8.5}, {"order": "spins opposed in none of the U–U pairs at 4.07 Å, all at 4.23 Å and 2/3 at 6.64 Å", "energy_meV_per_magnetic_atom": -6.9}, {"order": "spins opposed in none of the U–U pairs at 4.07 Å, all at 4.23 Å and none at 6.64 Å", "energy_meV_per_magnetic_atom": -6.7}, {"order": "parallel spins", "energy_meV_per_magnetic_atom": 0}]}, "ground_state": {"method": "r²SCAN+U", "program": "dft", "energy_above_hull_meV_per_atom": 0}, "notes_on_the_results": {"notes": ["By their coarse meshes of k-points, the list's energies can be several meV off.", "Spins are opposed in 2/3 of the U–U pairs at 4.07 Å and in all at 4.23 Å. The spins form (101) layers 1.5 Å apart, two up and two down. The pairs that O bridges at over 140° are U–O–U at 4.07 Å (145°), 2/3 opposed; and U–O–U at 4.23 Å (173°), all opposed.", "This is the lowest state found from 14 collinear starts. The list's distances and energies, per U, are from rougher runs with fewer k-points, on the structure relaxed from parallel spins. With the full k-points, and relaxed only where that promised a gain, this state lies 8.6 meV per U below parallel spins. Relaxing this order promised next to no gain, so its structure is the one to which the parallel start relaxed. The list leaves out further states, from −6.3 up.", "The electrons with a U may settle in several states, and this is the lowest that a search found in this cell.", "The ground state's band edges weren't searched for again with spin–orbit coupling, so its gap with that may be too wide."]}}